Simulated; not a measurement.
{"formula": "EuCu5", "space_group": "P6/mmm", "property": "electric field gradients and quadrupole couplings", "method": {"name": "r²SCAN", "program": "dft", "known_error": "In our tests on 74 crystals, none a known magnet or with a U, 83 quadrupole couplings lay typically 10% from the measured ones, but small ones can be far off, and in four salts with nearly degenerate d orbitals Fe's Mössbauer splittings were mostly 1.6 to 3 times too large."}, "notes": ["The gradients are for atoms at rest. Vzz is the tensor's principal value of largest size. A coupling is the size of eQVzz/h, for the isotope's tabulated quadrupole moment Q (Stone, IAEA, INDC(NDS)-0833, 2021). A site's number counts its element's sites in the structure's order.", "Spin–orbit coupling is left out, which can move the gradients at and beside Eu. In our tests it moved some heavy elements' by next to nothing, and Bi's in Bi₂Se₃ by over half.", "We haven't compared a gradient at Eu with measurement, so the known error doesn't cover it.", "The gradients are those of the magnetic state, whose order, uneven filling of the orbitals or slight distortion can give a site a gradient or an asymmetry that the structure's symmetry forbids. Where it makes a site's atoms differ, the largest is given. An NQR line leaves out the hyperfine field of that order, which would split it.", "The remaining notes are on the crystal's structure and ground state.", "r²SCAN puts Eu's filled 4f levels too high, which narrows the gap of a compound of divalent Eu or closes it, and its volume can be 5% too small. It also binds trivalent Eu too weakly, by about 0.6 eV for each Eu atom beyond its usual error, in our test against measurement.", "r²SCAN can choose the wrong magnetic order in a metal."], "caution": "Some of these results are doubtful; see the notes after them.", "structure": {"cell": {"a": 5.113, "c": 4.014}, "sites": [["Eu", "1a", 0, 0, 0], ["Cu", "2c", "1/3", "2/3", 0], ["Cu", "3g", 0.5, 0, 0.5]], "relaxed_in": "r²SCAN", "starting_structure": "a calculated one from the Materials Project"}, "values": {"sites": {"Eu": {"Vzz_1e21_V_per_m2": 10.7, "asymmetry": 0.0, "isotope": "151Eu", "quadrupole_coupling_size_MHz": 234, "highest_NQR_line_MHz": 70.2}, "Cu1": {"Vzz_1e21_V_per_m2": -3.45, "asymmetry": 0.0, "Vzz_axis": "along c", "isotope": "63Cu", "quadrupole_coupling_size_MHz": 18.4, "highest_NQR_line_MHz": 9.18}, "Cu2": {"Vzz_1e21_V_per_m2": 5.07, "asymmetry": 0.48, "Vzz_axis": "at right angles to c", "isotope": "63Cu", "quadrupole_coupling_size_MHz": 27.0, "highest_NQR_line_MHz": 14.0}}}, "ground_state": {"method": "r²SCAN", "program": "dft", "energy_above_hull_meV_per_atom": 0, "magnetic_order": "ferromagnetic"}, "notes_on_the_results": {"notes": ["By Löwdin's projections, Cu1's d orbitals hold 9.76 electrons, and dxy + dx²−y² − (dxz + dyz)/2 − dz² is +0.02, with z along the axis of Vzz; Cu2's d orbitals hold 9.77 electrons, and dxy + dx²−y² − (dxz + dyz)/2 − dz² is −0.01, with z along the axis of Vzz. These counts move charge from anions to cations, so they compare only between sites with like neighbours, and to about 0.03 electron. A positive imbalance makes Vzz more positive, but uneven p orbitals, which aren't counted, often outweigh it.", "At Eu, a coarser mesh of k-points may change the gradient by up to a quarter, or by 0.04 × 10²¹ V/m² where it is small."]}, "run_times": {"this_property": ["r²SCAN single point with electric field gradients, 2 runs (6 atoms, spin-polarised): 35 s (2,704 k-points) and 59 s (5,120 k-points) on 16 vCPUs (AMD EPYC).", "r²SCAN single point (6 atoms, 1,600 k-points, spin-polarised): 84 s on 4 vCPUs (AMD EPYC).", "Together these used 31 vCPU-minutes."]}}